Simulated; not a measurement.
{"formula": "Zr2Pt9In", "space_group": "P4/mmm", "property": "plasma frequency and Fermi velocity", "method": {"name": "r²SCAN", "program": "The DFT code and BoltzTraP2 26.3.1", "known_error": "In our tests on 28 metals, its plasma frequencies missed the measured ones by 13% in the median and were mostly too high, most of all in the magnets Fe and FeSn, at 1.7 and 2.6 times the measured."}, "notes": ["BoltzTraP2 interpolated the bands from 676 irreducible k-points. The sums over the Fermi surface are at 300 K, without spin–orbit coupling. The plasma frequency is Drude's, unscreened. All electrons are taken to have one mean free path λ, which isn't calculated. Correlations that make electrons heavier are left out."], "structure": {"cell": {"a": 4.02, "c": 12.051}, "sites": [["Zr", "2g", 0, 0, 0.3311], ["Pt", "1c", 0.5, 0.5, 0], ["Pt", "2e", 0, 0.5, 0.5], ["Pt", "2h", 0.5, 0.5, 0.3342], ["Pt", "4i", 0, 0.5, 0.1699], ["In", "1a", 0, 0, 0]], "relaxed_in": "r²SCAN", "starting_structure": "a calculated one from the Alexandria database"}, "values": {"plasma_frequency_eV": 2.78, "rms_fermi_velocity_1e5_m_per_s": 3.75, "resistivity_times_mean_free_path_1e-16_ohm_m2": 26.6, "lowest_plasma_frequency_eV": 2.48, "highest_plasma_frequency_eV": 2.92, "resistivity_times_mean_free_path_along_best_axis_1e-16_ohm_m2": 24.6, "resistivity_times_mean_free_path_along_worst_axis_1e-16_ohm_m2": 31.6}, "ground_state": {"method": "r²SCAN", "program": "dft", "energy_above_hull_meV_per_atom": 0, "magnetic_order": "none"}, "notes_on_the_results": {"notes": ["The plasma frequency is 2.92 eV in the ab plane and 2.48 along c, with a root mean square of 2.78. On their own k-mesh, these sums have 0.34 states per eV and atom at the Fermi level.", "The resistivity times λ is 24.6 × 10⁻¹⁶ Ω m² in the ab plane and 31.6 along c, with a harmonic mean of 26.6."]}, "run_times": {"this_property": ["r²SCAN single point with band energies (12 atoms, 256 k-points, bands at 50 k-points): 21 s on 4 vCPUs (AMD EPYC).", "r²SCAN single point with band energies, 6 runs (12 atoms, 256 k-points): from 10 s (bands at 115 k-points) to 46 s (bands at 320 k-points) on 16 vCPUs, summing to 2.5 min.", "BoltzTraP2, band interpolation and Boltzmann transport, 4 runs (12 atoms, 9 bands): from 5 s (50 irreducible k-points) to 11 s (676 irreducible k-points) on 4 vCPUs (AMD EPYC), summing to 28 s.", "Together these used 43 vCPU-minutes."]}}